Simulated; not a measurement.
{"formula": "Li2CaGeO4", "space_group": "I-42m", "property": "point defect", "of": {"defect": "Nd on Ca's site"}, "method": {"name": "r²SCAN supercell at one k-point, searched from several starting structures in PBEsol, corrected for its size, and set against HSE06's band edges, with the 4f electrons of Nd held in the core, as many as Nd³⁺ has", "program": "VASP 6.6.1, with our DFT code for the band edges and the permittivity, and pydefect 0.10.1 for the correction", "known_error": "This sort of defect wasn't checked systematically, but donors' levels deeper than 0.1 eV were 0.4 eV from measured ones on average, and anion vacancies' 0.6 eV; any level at which the 4f shell of Nd gains or loses an electron is missing, and so is any charge that needs one; formation energies were 0.5 eV off for Schottky and Frenkel pairs, nearly all in halides, and a like calculation of neutral oxygen vacancies was 0.8 eV off."}, "notes": ["Charges from +1 to −1 were calculated, in a supercell of 64 atoms whose images lie 9.8 Å apart. There, at one mean-value k-point, away from Γ, VASP relaxed eleven defect structures with PBEsol, and then, with r²SCAN, the best at each charge that the defect held. A relaxation stops, often at its first step in the second functional, once it is predicted to gain under 4 meV more in the first or 8 meV in the second, and that gain is counted. One that runs out of steps may have up to 50 meV left. The size correction (after Kumagai and Oba) uses a static permittivity of 8.2 to 12.1 by axis.", "This Nd has its usual valence at a charge of +1, so at −1 the last electrons may be trapped on the host's atoms beside it. Only the nearest neighbours are listed, so longer bonds may be left out. HSE06 often makes so wide a gap too narrow, by a few tenths of an eV or, in the widest, by over 2 eV, so levels may lie further from one edge or both than is given, and one just inside the true gap may be missed. The edges' error also passes into the formation energies of charged states, and of those with a shallow or localised carrier.", "The remaining notes are on the crystal's structure and ground state.", "The gap in r²SCAN is typically 20 to 30% too narrow, by our tests."], "caution": "Some of these results are doubtful; see the notes after them.", "values": {"host_band_gap_eV": 6.17, "stable_charges": [1, -1], "transition_levels": [{"charges": "+1/-1", "above_valence_band_eV": 5.24, "below_conduction_band_eV": 0.94}], "formation_energy_with_fermi_level_at_valence_band_top_eV": {"+1": -3.5, "-1": 6.97}, "formation_energy_with_fermi_level_in_mid_gap_eV": -0.41, "growth_for_these_energies": {"favours_the_defect": "most", "chemical_potentials_from_elements_at_0_K_eV": {"Nd": -4.29, "Ca": -3.5}, "in_equilibrium_with": ["elemental Ge", "solid Li₄GeO₄ from the Materials Project", "solid Nd₄GeO₈ from the Materials Project"]}}, "structure": {"cell": {"a": 5.124, "c": 6.583}, "sites": [["Li", "4d", 0, 0.5, 0.25], ["Ca", "2a", 0, 0, 0], ["Ge", "2b", 0, 0, 0.5], ["O", "8i", 0.2019, 0.2019, 0.3508]], "relaxed_in": "r²SCAN", "starting_structure": "a measured one from the Crystallography Open Database"}, "ground_state": {"method": "r²SCAN", "program": "our DFT code", "energy_above_hull_meV_per_atom": 0, "magnetic_order": "none"}, "notes_on_the_results": {"notes": ["Aligned by the mean electrostatic potential, HSE06's valence-band top lies 0.83 eV below r²SCAN's, and its conduction-band bottom 0.25 eV above r²SCAN's, whose gap is 5.09 eV with the supercell's settings. Unless it is said below, a deep level stays put while those edges move, so its depth changes by that edge's shift.", "The level (+1/−1) takes more than one electron at once (negative U), and there the charge 0 lies 0.18 eV higher with its electron self-trapped (and its self-interaction taken out).", "At a charge of +1, it has 8 O at 2.38 to 2.65 Å, where Ca had 8 O at 2.37 to 2.73 Å. At a charge of −1, it has 8 O at 2.38 to 2.77 Å, where Ca had 8 O at 2.37 to 2.73 Å, and one O atom has moved 1.1 Å off its site.", "The following capture's numbers are only for information, and aren't settled, since one of its two states is never stable. At a charge of 0 the defect can capture a hole from the valence-band top, which frees 5.42 eV. The atoms then move, by 3.0 amu^½ Å in mass-weighted distance, and give 2.13 eV to phonons, so the emission peaks at 3.28 eV. Of that relaxation, 0.44 eV is the correction for the cell's size, mostly for the ions' polarisation beyond it. The motion and its forces are only those within the cell. By the forces that set off that motion, the phonons' mean energy is 61 meV, and so the Huang–Rhys factor is 35. That makes the band 0.85 eV wide at half its height in the cold, and 0.93 eV at 300 K. The two states' parabolas cross 1.3 eV up, which is the classical barrier to capture without light. Any error in HSE06's gap passes into these energies. This capture is at the level (+1/0), 5.42 eV above the valence-band top and 0.76 eV below the conduction-band bottom. That isn't among the levels above, since the state at a charge of 0 misses being stable by 0.18 eV where it comes nearest. In that state the electron traps itself. 32% of its orbital is on one Ge, with 51% in all on three O nearby. The Ge's 4 bonds to O, of 1.78 Å, lengthen by between 0.07 and 0.18 Å. The Ge moves 0.22 Å relative to those neighbours.", "The 4f electrons of Nd are held in the core, so any band edge, level or trapping that they would bring is left out. At a charge of −1 the extra electrons spread widely from each of the search's usual starting structures that settled in PBEsol, whose conduction band lies too low. So four distorted starting structures were relaxed again at a k-point where that band lies 0.84 eV higher. The lowest structure that kept those electrons localised was relaxed in r²SCAN at the usual k-point, and kept them there too.", "With the Fermi level at the valence-band top, the formation energy is 1.92 eV at a charge of 0. By these runs that charge is never stable.", "O₂ is taken as no richer than at 1000 K and 1 bar, and all else is at 0 K. With the Fermi level less than 3.50 eV above the valence-band top its energy is below zero, so it would form until it had pushed the Fermi level back."]}, "run_times": {"this_property": ["Our DFT code, r²SCAN single point (8 atoms, 5×5×5 k-mesh): 5 s on 4 vCPUs (AMD EPYC).", "Our DFT code, HSE06 single point with band energies (8 atoms, 75 k-points, bands at 3 k-points): 18 s on 16 vCPUs (AMD EPYC).", "Our DFT code, r²SCAN single point with band energies (8 atoms, 6×6×6 k-mesh, bands at 4 k-points): 7 s on 4 vCPUs (AMD EPYC).", "Our DFT code, r²SCAN DFPT Γ-point phonons, permittivity and Born charges with their ground state (8 atoms, 5×5×5 k-mesh, further k-points of its own for the field's response): 22 s on 4 vCPUs (AMD EPYC).", "pydefect, finite-size charge corrections, 18 runs: 2 to 3 s each on 4 vCPUs, summing to 43 s.", "Its runs, timed or not, include those on the perfect crystal, and any on an element, but not those behind its hull of competing phases."]}}